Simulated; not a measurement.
{"molecule": "AlCl2(hmds)", "what": "The cross section and rate for the ionisation of (bis(trimethylsilyl)amido)dichloroaluminium by electrons, with its polarisability, in the gas", "formula": "C6H18AlCl2NSi2", "ligands": {"hmds": "bis(trimethylsilyl)amido"}, "about": "Each species is calculated as one molecule in vacuum, in its lowest form found. Molecules are chosen to fill series, and some have never been made.", "series": ["The ions of MCl2(hmds), in the gas", "The ions of Al(hmds)X2, in the gas", "The ions of AlCl2X, in the gas"], "method": {"structure": "The lowest form found of the neutral, a singlet, from starts that the learned potential OrbMol-v2 proposed. It was relaxed in ωB97X-D3(BJ), in PySCF.", "cross_section": "The binary-encounter-Bethe (BEB) model of Kim and Rudd (Phys. Rev. A 50, 3954), a formula with no fitted constant, on the binding and kinetic energies of Hartree–Fock orbitals from PySCF 2.15.1. Those are in def2-TZVP. The level with the largest share (97%) of the orbital that ωB97X-D3(BJ)'s ion lacks is moved to ωB97M-V's vertical ionisation energy, as is any that lies above that, and the others keep Hartree–Fock's energies, which are often too deep. The rates depend strongly on those levels, so they're rougher than the peak. It's the total over all the ions that a collision gives, but leaves out excitation followed by autoionisation. Orbitals of like energies are listed together. Atoms beyond Ne have that basis uncontracted, and SBKJC core potentials, after Huo and Kim (Chem. Phys. Lett. 319, 576). Ionisation from those cores is left out.", "on_G₀W₀'s_levels": "The same sum, on ωB97X-D3(BJ)'s orbitals in that basis, with their binding energies from PySCF's G₀W₀ (density-fitted, by analytic continuation), and with no level moved. Each estimates a band of the photoelectron spectrum, without spin–orbit coupling, though beyond about 20 eV a real band often breaks up into satellites. Levels that DFT puts deeper than 40 eV only keep DFT's energies, and are marked so. A level's make-up is Löwdin's, in the free atoms' orbitals.", "dipole_and_polarisability": "ωB97M-V without its VV10 term, in PySCF, with all electrons in x2c-TZVPPall and diffuse functions. The polarisability is the electronic part alone, from the dipole in small static fields."}, "checks_against_measurements": ["On 13 measured peak cross sections of main-group molecules (etchants, CO2 and halides of Si, Ga, Ge and Sn), BEB on Hartree–Fock's levels is off by a mean of 1.54 Å² (20.6%), and it misses the limits that were set beforehand (20% in values, 50% in their differences, and 85% of those with the right sign). Its mean signed error is -9.8%, and its largest is 3.71 Å². Its differences between related molecules are 38% off, and 10 of the 11 that are clearly not zero have the right sign. On those 13, BEB on G₀W₀'s levels is off by 22.7%, and misses the limits too. On 7 more (alcohols, oxides of nitrogen and C2H2), which are too few to judge, the two are off by 12.5% and 20.6%, or 16.1% and 19.5% with a rough value for SiMe4.", "The rates, and the cross sections away from the peak, aren't checked.", "On 240 measured photoelectron bands up to 20 eV, of 50 small closed-shell molecules with no metal (matched in order), G₀W₀ is off by a mean of 0.24 eV (1.6%) and at most 1.0 eV, which passes the limit of 3% that was set beforehand. On 58 measured first bands of closed shells, many with heavy atoms, G₀W₀ is off by a mean of 0.15 eV (1.3%) and at most 0.5 eV, which passes the limit of 3% that was set beforehand. Radicals' aren't checked.", "On 16 measured polarisabilities (of hydrides, halides, three metallocenes and OsO4), ωB97M-V is off by a mean of 0.31 Å³ (3.6%), which passes the limit of 6% that was set beforehand, as do its trends. It had no case like this one, so this counts as unchecked."], "vertical_ionisation_energy_eV": {"ωB97M-V": 9.1, "PBE0-D3(BJ)": 8.75, "r²SCAN-D4": 8.53, "B2GP-PLYP-D3(BJ)": 9.13}, "Hartree–Fock_orbitals_[binding_eV,kinetic_eV,electrons]": [[10.5, 37.2, 2, "moved to the ionisation energy"], [11.6, 32.7, 2], [11.9, 29.7, 4], [12.3, 24.1, 2], [12.5, 23.0, 2], [12.9, 23.2, 4], [12.9, 28.0, 2], [13.3, 32.8, 2], [14.0, 23.4, 2], [14.0, 29.2, 2], [14.6, 26.5, 6], [15.0, 25.0, 6], [15.4, 24.1, 6], [15.8, 23.1, 6], [16.1, 22.4, 2], [17.2, 22.9, 2], [18.6, 25.1, 2], [25.3, 32.8, 8], [26.2, 32.5, 2], [26.6, 28.4, 2], [29.1, 14.7, 2], [29.4, 17.0, 2], [30.3, 40.1, 2], [305.0, 435.9, 12], [422.0, 601.8, 2]], "BEB_cross_section_Å²": {"10 eV": 0.136, "12 eV": 0.491, "15 eV": 3.03, "20 eV": 10.9, "30 eV": 22.0, "50 eV": 31.0, "70 eV": 32.7, "100 eV": 31.6, "200 eV": 24.7, "500 eV": 14.3, "1000 eV": 8.58}, "its_peak": {"eV": 72, "Å²": 32.8}, "BEB_rate_coefficient_for_Maxwellian_electrons_m³_per_s": {"kT = 2 eV": {"value": 5.1e-16, "with_the_methods'_highest_and_lowest_ionisation_energies": [5.1e-16, 6e-16]}, "kT = 3 eV": {"value": 4.9e-15, "with_the_methods'_highest_and_lowest_ionisation_energies": [4.9e-15, 5.3e-15]}, "kT = 5 eV": {"value": 3.7e-14, "with_the_methods'_highest_and_lowest_ionisation_energies": [3.7e-14, 3.8e-14]}, "kT = 10 eV": {"value": 2.1e-13, "with_the_methods'_highest_and_lowest_ionisation_energies": [2.1e-13, 2.2e-13]}}, "on_G₀W₀'s_levels": {"G₀W₀_levels_[binding_eV,kinetic_eV,electrons,make-up]": [[9.5, 38.6, 2, "53% N 2p, 31% C 2p"], [10.7, 33.9, 2, "53% C 2p"], [11.1, 30.5, 4, "66% C 2p"], [11.6, 24.4, 2, "89% Cl 3p"], [11.8, 23.3, 2, "97% Cl 3p"], [11.9, 29.1, 2, "37% C 2p, 23% N 2p"], [12.1, 23.2, 4, "82% Cl 3p"], [12.2, 33.3, 2, "39% C 2p, 31% N 2p"], [12.9, 29.5, 2, "29% N 2p, 27% C 2p"], [13.2, 23.5, 2, "79% Cl 3p"], [13.8, 27.1, 6, "58% C 2p, 39% H 1s"], [14.1, 25.5, 6, "52% C 2p, 32% H 1s"], [14.5, 24.5, 6, "55% C 2p, 31% H 1s"], [14.9, 23.0, 8, "52% C 2p, 26% H 1s"], [15.8, 22.4, 2, "30% C 2p, 24% N 2p"], [16.8, 25.1, 2, "35% N 2p, 29% C 2p"], [22.3, 33.6, 8, "51% C 2s, 37% H 1s"], [22.8, 34.3, 2, "46% C 2s, 32% H 1s"], [23.2, 28.4, 2, "47% C 2s, 31% H 1s"], [24.6, 14.8, 2, "85% Cl 3s"], [24.8, 23.5, 2, "59% Cl 3s"], [25.4, 32.4, 2, "38% N 2s, 25% Cl 3s"], [279.1, 435.5, 12, "99% C 1s", "DFT's"], [390.9, 601.3, 2, "100% N 1s", "DFT's"]], "BEB_cross_section_Å²": {"10 eV": 0.0697, "12 eV": 0.762, "15 eV": 4.67, "20 eV": 13.9, "30 eV": 26.2, "50 eV": 35.6, "70 eV": 37.0, "100 eV": 35.4, "200 eV": 27.3, "500 eV": 15.6, "1000 eV": 9.38}, "its_peak": {"eV": 69, "Å²": 37.0}, "BEB_rate_coefficient_for_Maxwellian_electrons_m³_per_s": {"kT = 2 eV": 7e-16, "kT = 3 eV": 6.6e-15, "kT = 5 eV": 4.7e-14, "kT = 10 eV": 2.6e-13}, "agreement": "Its first level, at 9.47 eV, is 4% above ωB97M-V's vertical ionisation energy. Its peak is 13% above that on Hartree–Fock's levels, and its rate at kT = 3 eV is 34% above theirs."}, "in_ωB97M-V": {"dipole_moment_D": 2.8, "mean_polarisability_Å³": 26.1}, "atoms_in_ωB97X-D3(BJ)_Å": "Al 0.000 0.000 0.000; Cl -0.664 1.666 1.071; Cl 1.756 0.276 -1.097; C -0.184 -4.294 0.879; Si -0.535 -2.532 1.387; C 0.991 -1.761 2.175; C -1.942 -2.499 2.615; N -0.864 -1.535 0.018; Si -1.900 -1.797 -1.336; C -2.045 -0.108 -2.154; C -1.152 -3.004 -2.550; C -3.582 -2.406 -0.798; H 0.087 -4.910 1.752; H 0.644 -4.340 0.154; H -1.071 -4.753 0.412; H 1.261 -2.278 3.109; H 1.865 -1.813 1.505; H 0.827 -0.703 2.457; H -2.863 -2.911 2.174; H -1.703 -3.091 3.514; H -2.154 -1.465 2.932; H -1.060 0.298 -2.452; H -2.636 -0.165 -3.082; H -2.539 0.623 -1.493; H -1.020 -3.997 -2.092; H -1.792 -3.125 -3.440; H -0.163 -2.653 -2.883; H -4.046 -1.710 -0.081; H -4.258 -2.512 -1.662; H -3.507 -3.393 -0.314", "run_times": ["ωB97X-D3(BJ) relaxations of a neutral species, with its vibrations, and its single points in four functionals and with spin–orbit coupling, and its ions at that structure, its Hartree–Fock orbitals and its dipole in small fields, in PySCF (30 atoms): 1,816 s on 16 vCPUs (AMD EPYC).", "ωB97X-D3(BJ) single points of a neutral and its cation, with the neutral's Hartree–Fock orbitals and G0W0 levels, in PySCF (30 atoms): 558 s on 16 vCPUs (Intel Xeon)."]}